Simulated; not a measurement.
{"formula": "CaWSbO6", "space_group": "C2/c", "property": "relaxed structure and formation energy", "method": {"name": "r²SCAN+U (U = 3 eV on W)", "program": "dft", "known_error": "On oxides and halides with a U in our tests, it missed measured formation enthalpies by 0.03 eV per atom and volumes by 1% on average. Its competing phases and elements may have used any of our builds. Put on one zero, their energies agreed within 0.13 meV per atom in nine of ten, but about one magnetic run in fifty ended in another state."}, "notes": ["A learned potential took the relaxation's first steps, and DFT finished it. No distortion of lower symmetry was looked for, except any that an order of spins or orbitals brings, so the crystal may be unstable against one.", "The values with spin–orbit coupling rest on a further run, with no atom moved and the spins started along c. All the others leave it out.", "The hull is built from a list of measured and predicted phases of these elements, in the same method. Most of those were relaxed by a learned potential and then loosely by DFT, which in a few left the potential's cell as it was.", "The energies of the metals with a U, and of O₂, F₂ and Cl₂, each have a shift that is fitted to measured formation enthalpies.", "A label such as O1 counts that element's sites, in the structure's order.", "The formation energy is relative to fcc Ca, W's fitted energy, rhombohedral Sb and O₂'s fitted energy.", "Our list of phases has no other structure of this formula, so none was compared.", "Its gap is called direct or indirect in the zone of the magnetic cell, which is twice as large as the crystal's primitive cell and folds its bands.", "The formation energy isn't corrected for spin–orbit coupling.", "The gap in r²SCAN+U may be too narrow, but a U on Mo or W can also open a gap in a crystal that is really a metal.", "The magnetic orders were compared without spin–orbit coupling, which is strong on W, and can change which is lowest.", "r²SCAN+U can choose the wrong magnetic order, or give one to a crystal that really has none.", "A U can give moments to a compound with one d electron that really has none, as it does the metal SrVO₃, and VO₂, whose ions really pair.", "With a U, an order of the d orbitals can distort a crystal far more than it really does."], "caution": "Some of these results are doubtful; see the notes after them.", "values": {"formation_energy_eV_per_atom": -2.284, "energy_above_hull_meV_per_atom": 125, "band_gap_eV": 1.52, "gap_is_direct": false, "least_direct_gap_eV": 1.74, "density_g_per_cm3": 6.09, "volume_Å3_per_atom": 13.37, "magnetic_order": "antiferromagnetic", "kind_of_order_is_decided_in_this_method": true, "net_moment_μB_per_formula_unit": 0.0, "band_gap_with_spin_orbit_eV": 1.5, "dimensions_of_bonding": 3, "is_polar": false, "nearest_neighbours_Å": {"W–O": 1.94, "Sb–O": 1.96, "Ca–O": 2.39}, "neighbours": {"Ca": "6 O (2 at 2.39, 2 at 2.41 and 2 at 2.46 Å) [CaO₆ octahedron]", "W": "6 O (2 at 1.94, 2 at 1.97 and 2 at 2.04 Å) [WO₆ octahedron, angles 79 to 96°]", "Sb": "6 O (2 at 1.96, 2 at 2.00 and 2 at 2.01 Å) [SbO₆ octahedron, angles 79 to 95°]", "O1": "1 W at 1.97 Å, 1 Sb at 2.00 Å (W–O–Sb 100°) and 1 Ca at 2.41 Å", "O2": "1 Sb at 1.96 Å, 1 W at 2.04 Å (Sb–O–W 100°) and 1 Ca at 2.39 Å", "O3": "1 W at 1.94 Å, 1 Sb at 2.01 Å (W–O–Sb 102°) and 1 Ca at 2.46 Å"}, "shortest_distances_of_other_pairs_Å": {"W–Sb": 3.04, "Ca–Sb": 3.88, "Ca–W": 3.89}, "lowest_mixture_of_other_formulas": [{"formula": "CaWO4", "space_group": "I4_1/a", "share_of_atoms": 0.667, "formation_energy_eV_per_atom": -2.815, "structure_is_from": "the Materials Project"}, {"formula": "SbO2", "space_group": "C2/c", "share_of_atoms": 0.333, "formation_energy_eV_per_atom": -1.597, "structure_is_from": "the Materials Project"}], "energy_above_that_mixture_meV_per_atom": 125}, "structure": {"cell": {"a": 5.225, "b": 9.323, "c": 9.883, "beta": 90.68}, "sites": [["Ca", "4a", 0, 0, 0], ["W", "4e", 0, 0.3355, 0.25], ["Sb", "4e", 0, 0.662, 0.25], ["O", "8f", 0.1256, 0.4966, 0.1405], ["O", "8f", 0.1848, 0.1818, 0.1416], ["O", "8f", 0.1886, 0.1883, 0.6435]], "relaxed_in": "r²SCAN+U (U = 3 eV on W)", "before_relaxation": {"source": "a calculated one from the Alexandria database", "space_group": "P-31c", "cell": {"a": 5.372, "c": 10.059}, "sites": [["Ca", "2b", 0, 0, 0], ["W", "2c", "1/3", "2/3", 0.25], ["Sb", "2d", "2/3", "1/3", 0.25], ["O", "12i", 0.0006, 0.3724, 0.6415]]}}, "notes_on_the_results": {"notes": ["The crystal's relaxation began in space group P-31c with 18 atoms in the primitive cell, and didn't keep that symmetry.", "Through its 6 O, Ca shares corners with 6 W and 6 Sb. Through its 6 O, W shares edges with 3 Sb, and corners with 6 Ca. Through its 6 O, Sb shares edges with 3 W, and corners with 6 Ca.", "Occupations of the d shells' natural orbitals, out of 1 for each spin, with U = 3 eV on W: W, majority 0.95, 0.38, 0.36, 0.28, 0.27 and minority 0.36 × 2, 0.26, 0.25, 0.19.", "The electrons with a U may settle in several states, and this is the lowest that a search found in this cell. The orbitals with a U have less symmetry than the starting structure, and the atoms were free to follow."]}, "run_times": {"relaxation_and_ground_state": ["The learned potential PET-MAD, first guess at the structure, which DFT may not use (18 atoms): 13 s on 4 vCPUs (AMD EPYC).", "r²SCAN+U single point, 5 runs (18 atoms, 48 k-points, spin-polarised): 14 to 37 s each on 4 vCPUs (AMD EPYC), summing to 2.3 min.", "r²SCAN+U search for the lowest filling of the orbitals, 3 runs (spin-polarised, light settings): from 31 s (36 atoms, 6 k-points) to 1.9 min (18 atoms, 12 k-points) on 4 vCPUs (AMD EPYC), summing to 4.3 min.", "r²SCAN+U single point, 10 runs: from 7 s (18 atoms, 48 k-points, light settings) to 22 s (36 atoms, 12 k-points, spin-polarised, light settings) on 4 vCPUs (AMD EPYC), summing to 2.9 min.", "r²SCAN+U single point, 7 runs (spin-polarised): from 11 s (36 atoms, 50 k-points, light settings) to 46 s (36 atoms, 96 k-points) on 16 vCPUs (AMD EPYC), summing to 2.2 min.", "r²SCAN+U relaxation, 3 runs (spin-polarised): from 25 s (18 atoms, 196 k-points, 7 steps) to 54 s (36 atoms, 24 k-points, 11 steps) on 16 vCPUs (AMD EPYC), summing to 1.8 min.", "r²SCAN+U single point with band energies, 4 runs (36 atoms, spin-polarised): from 20 s (16 k-points, bands at 14 k-points) to 74 s (96 k-points, bands at 74 k-points) on 16 vCPUs (AMD EPYC), summing to 3.1 min.", "r²SCAN+U+SOC single point with band energies (36 atoms, 16 k-points, bands at 14 k-points): 57 s on 16 vCPUs (AMD EPYC).", "Together these used 2.8 vCPU-hours."]}}